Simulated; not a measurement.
{"formula": "CdVO3F", "space_group": "P2_1/m", "property": "orbital make-up of the electronic states", "method": {"name": "r²SCAN, with Löwdin's projections of the states", "program": "our DFT code", "known_error": "In our tests on 61 crystals, our DFT code and VASP agreed within 0.05 eV on a centre and 1 point on a share nine times in ten, but another choice of orbitals often changes a share by 10 to 60% of itself, and typically moves a centre by 0.1 eV, or by 0.3 for an early metal's d and 0.7 for a metal's p."}, "notes": ["Our DFT code projects the states on free atoms' orbitals, made orthogonal by Löwdin's method, and our own script averages over energy, so counts and shares are approximate.", "A shell's centre is the mean energy of the middle 80% of its filled states, over all its element's atoms, and its marks are the means around their 10% and 90% points. Its count includes its share of the bonds, so a formally empty shell has one too.", "What a shell has below the lowest energy that is counted, as in the 2s bands of N, O and F, is left out, so its count can be short.", "In our tests against measurement (in arXiv:1505.05245 and arXiv:2007.11150), r²SCAN put the d states of Zn and Cd 1.6 to 3.2 eV too high.", "Energies are from the valence-band top, and states are counted down to −12 eV, or −17 for Cd 4d. A shell may have gaps between its marks, so its centre is a mean and needn't be a level. Weight in a distant band can pull a mark far out, and the centre too.", "The shares of the highest filled and the lowest empty state are means over any states that are degenerate with them. Those within 0.3 eV can differ, since a flatter band nearby can outweigh that state.", "The rest of the states lies in shells that aren't named, such as most elements' outer s, or in no orbital, as between the atoms. Most metals' empty p shells aren't projected on, so their neighbours' counts and shares take in part of that weight.", "The remaining notes are on the crystal's structure and ground state.", "In our tests on thirteen oxides of pentavalent V, the gap in r²SCAN was from 13% narrower than the measured one to 30% wider, and more often wider."], "values": {"filled_shells": {"Cd 4d": {"electrons_per_atom": 9.9, "centre_eV": -5.88, "lower_mark_eV": -6.4, "upper_mark_eV": -3.7}, "V 3d": {"electrons_per_atom": 2.9, "centre_eV": -3.13, "lower_mark_eV": -4.7, "upper_mark_eV": -1.4}, "O 2p": {"electrons_per_atom": 4.8, "centre_eV": -2.15, "lower_mark_eV": -4.6, "upper_mark_eV": -0.3}, "F 2p": {"electrons_per_atom": 5.7, "centre_eV": -2.86, "lower_mark_eV": -5.3, "upper_mark_eV": -1.2}}, "shares_within_0.3_eV_of_the_valence_band_top_percent": {"O 2p": 85, "F 2p": 7, "Cd 4d": 5, "V 3d": 1, "the rest": 2}, "shares_within_0.3_eV_of_the_conduction_band_bottom_percent": {"V 3d": 74, "O 2p": 19, "F 2p": 1, "the rest": 5}, "shares_of_the_highest_filled_state_percent": {"O 2p": 86, "F 2p": 7, "Cd 4d": 5, "V 3d": 1, "the rest": 1}, "shares_of_the_lowest_empty_state_percent": {"V 3d": 76, "O 2p": 22, "the rest": 2}}, "structure": {"cell": {"a": 6.509, "b": 3.5, "c": 7.017, "beta": 111.53}, "sites": [["Cd", "2e", 0.1483, 0.25, 0.2226], ["V", "2e", 0.3307, 0.25, 0.7986], ["O", "2e", 0.1059, 0.25, 0.8808], ["O", "2e", 0.2024, 0.25, 0.5526], ["O", "2e", 0.5844, 0.25, 0.1351], ["F", "2e", 0.6306, 0.25, 0.7417]], "relaxed_in": "r²SCAN", "starting_structure": "a calculated one from the Open Quantum Materials Database"}, "ground_state": {"method": "r²SCAN", "program": "our DFT code", "energy_above_hull_meV_per_atom": 22, "magnetic_order": "none"}, "notes_on_the_results": {"notes": ["The remaining notes are on the crystal's structure and ground state.", "The crystal's relaxation began in space group P-1 with 12 atoms in the primitive cell, and ended within 0.03 Å of the higher symmetry of space group P2_1/m."]}, "run_times": {"this_property": ["Our DFT code, r²SCAN single point with density of states (12 atoms, 112 k-points, 1,296-point k-mesh for the density of states): 45 s on 16 vCPUs (Intel Xeon)."]}}